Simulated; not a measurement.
{"formula": "Sc2Ga2Al3", "space_group": "C2/m", "property": "plasma frequency and Fermi velocity", "method": {"name": "r²SCAN", "program": "The DFT code and BoltzTraP2 26.3.1", "known_error": "In our tests on 28 metals, its plasma frequencies missed the measured ones by 13% in the median and were mostly too high, most of all in the magnets Fe and FeSn, at 1.7 and 2.6 times the measured."}, "notes": ["BoltzTraP2 interpolated the bands from 1214 irreducible k-points. The sums over the Fermi surface are at 300 K, without spin–orbit coupling. The plasma frequency is Drude's, unscreened. All electrons are taken to have one mean free path λ, which isn't calculated. Correlations that make electrons heavier are left out."], "structure": {"cell": {"a": 9.85, "b": 4.015, "c": 6.371, "beta": 98.23}, "sites": [["Sc", "4i", 0.3851, 0, 0.6765], ["Ga", "4i", 0.0988, 0, 0.6384], ["Al", "2a", 0, 0, 0], ["Al", "4i", 0.3029, 0, 0.137]], "relaxed_in": "r²SCAN", "starting_structure": "a calculated one from the Alexandria database"}, "values": {"plasma_frequency_eV": 4.15, "rms_fermi_velocity_1e5_m_per_s": 5.12, "resistivity_times_mean_free_path_1e-16_ohm_m2": 15.5, "lowest_plasma_frequency_eV": 3.45, "highest_plasma_frequency_eV": 4.55, "resistivity_times_mean_free_path_along_best_axis_1e-16_ohm_m2": 12.9, "resistivity_times_mean_free_path_along_worst_axis_1e-16_ohm_m2": 21.3}, "ground_state": {"method": "r²SCAN", "program": "dft", "energy_above_hull_meV_per_atom": 52, "magnetic_order": "none"}, "notes_on_the_results": {"notes": ["The plasma frequency is 4.55 eV along b, 4.35 at 4° from the normal to the bc plane and 3.45 at 4° from c, with a root mean square of 4.15. On their own k-mesh, these sums have 0.45 states per eV and atom at the Fermi level.", "The resistivity times λ is 12.9 × 10⁻¹⁶ Ω m² along b, 14.6 at 2° from a and 21.3 at 2° from the normal to the ab plane, with a harmonic mean of 15.5."]}, "run_times": {"this_property": ["r²SCAN single point with band energies, 5 runs (7 atoms, 360 k-points): from 6 s (bands at 164 k-points) to 14 s (bands at 1,214 k-points) on 16 vCPUs (AMD EPYC), summing to 47 s.", "BoltzTraP2, band interpolation and Boltzmann transport, 3 runs (7 atoms, 5 bands): from 5 s (164 irreducible k-points) to 9 s (1,214 irreducible k-points) on 4 vCPUs (Intel Xeon), summing to 21 s.", "Together these used 14 vCPU-minutes."]}}